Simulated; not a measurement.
{"property": "capture of carriers at a defect's level", "host": "zinc-blende CdTe", "formula": "CdTe", "space_group": "F-43m", "defect": "Ta on a site of Cd", "symbol": "Ta_Cd", "level": "(+2/+1)", "series": ["Capture at the levels of Ta_Cd in zinc-blende CdTe", "Capture at the (+2/+1) level of Ta_Cd in zinc-blende CdTe, alone and with a neighbouring defect", "Capture at the (+2/+1) level of defects on a site of Cd in zinc-blende CdTe", "Capture at the (+2/+1) level of Ta on a cation's site, in several hosts"], "method": "Every value is calculated by DFT, and not measured, in our plane-wave PAW DFT code. Each is under its method's name: the screened hybrid HSE06; DD-r²SCAN, which is r²SCAN with a share of 1/ε∞ = 0.133 of unscreened exact exchange; the middle-range hybrid HISS; or plain r²SCAN, whose gap is too narrow. The cell has 216 sites, on r²SCAN's lattice, with one mean-value k-point and smooth cutoffs centred on 330 eV (HSE06 and HISS) and 540 eV (DD-r²SCAN and r²SCAN). The defect's runs and the band edges take large frozen cores for Cd and Te. Each charge's start came from a search of many sites, shapes and spins in r²SCAN and HSE06. HSE06 relaxed those starts. To find two states that a downhill path joins, one charge's structure is then given the other charge and relaxed. Each method relaxed both states at those spins, and followed each along the line through the minima, with closed shells kept unpolarised. Lower electronic states were searched for at both minima's structures, and not at the other points. The points take a looser SCF tolerance than the default, which moved a test's energy by under 0.2 meV. Where the carrier leaves its orbital on the defect, the difference of the two curves is extended as a straight line. Levels have Kumagai and Oba's correction (Phys. Rev. B 89, 195205), and count from that method's own band edges. The ions beyond the cell are added, as a second vibration that a point charge displaces, to the relaxation energies, Huang–Rhys factors, light, barriers and cross-sections. Cross-sections follow Alkauskas, Yan and Van de Walle (Phys. Rev. B 90, 075202), on each method's anharmonic curves. All take HSE06's electron–phonon coupling with the bands within 26 meV of the edge, uncorrected for the cell's charge, and a point charge's Sommerfeld factor at HSE06's harmonic mean mass. That analysis is by our own code. There is no spin–orbit coupling, dispersion term, vibrational entropy or narrowing of the gap by vibrations.", "lab_check": {"result": "This kind missed most of the marks that were set before it was compared with measurements. Only its levels passed. The figures are HSE06's, mostly for Si, Ge and GaN, and no gate oxide or silicon nitride was checked.", "levels": "Passed in HSE06 and DD-r²SCAN, and missed in the other two. 55 of 57 were found, and missed by 0.13 eV on average (10% of the gap), and by up to 0.67. DD-r²SCAN's missed by 0.13, HISS's by 0.18 and r²SCAN's by 0.28. Differences within a host missed by 0.14 eV, which is 90% of their mean size, though those over 0.2 eV had the right sign in 93% of pairs. The only three in oxides (Ga₂O₃ and ZnO) were all about 0.4 eV too shallow (34 to 71% of their depth). HSE06's gaps of GaN and AlN are 8% too narrow, and the other hybrids' 5 to 16% too wide. Oxides' gaps may be further off.", "relaxation_energies": "Missed. 20 were too large by 0.17 eV on average (53% of the measured mean), as an offset and not a factor, and the other hybrids' were larger still. In GaN about 0.07 eV of that comes from how the measured ones are defined. Changes within a host were good to 28%, and those over 0.1 eV had the right sign in 96% of pairs. Ten phonon energies were 37% too low, largely as they leave out the ions beyond the cell.", "light": "Missed. All 16 energies were too low, by 0.45 eV on average (17%; DD-r²SCAN's missed by 12% and HISS's by 11%) and by up to 1.3 in ZnO, though changes over 0.2 eV within a host all had the right sign. Ten widths in GaN were within 11% on average, but their order was unreliable.", "cross_sections": "Missed badly. 30 of 44 got a value. The 16 that release under three times their relaxation energy were off by a median factor of 10, and by up to 10⁵. The other 14 were off by a median factor of about 6,000, and by up to 10¹⁰ or more, nearly all too low, as were all 7 at attractive centres.", "barriers": "Missed. The cross-sections' own had a value for only 11, which missed by 0.02 eV on average, or as much as their size. Of the 16 classical barriers on the curves, 8 were under 0.1 eV, and the rest were 0.12 to 2.3 eV. So a high barrier or a small cross-section here doesn't show that the real capture is slow."}, "known_error": "A random sample, of 69 levels of 25 defects, was repeated in HSE06 in a cell about twice as large, at one k-point. In gaps over 2 eV the levels moved by 0.3% of the gap on average, the relaxation energies by 1.5% of their mean and the barriers by 5% of theirs. In narrower gaps those were 1.3%, 7% and 27%, the last mostly in a few cases. Cross-sections typically moved under twofold, but at worst by over 10⁵ (in Ge). By the later, fuller set of those repeats, about one in nine distances between the minima, and one in seven Huang–Rhys factors, moved by 10% or more. Searching 26 crossings in all coordinates changed their barriers by about 20% of their mean, and lowered 5 by over 0.1 eV. In a small cell, VASP's HSE06 repeated 172 sums of the two relaxation energies to 0.3% of their mean in the wider gaps, and to 0.5% in the narrower. In one more it ended in another electronic state, and was 55% higher. A barrier that rests on an extended curve is rough. Searching 47 defects again, with three times the random moves, found a state that was over 0.1 eV lower at 5 of their 154 stable charges (3%), all in oxides.", "definitions": "Q is the mass-weighted distance along the straight line from the higher charge's minimum (x = 0) to the lower's (x = 1). A charge's relaxation energy is its energy at the other's structure above its own minimum. Its phonon energy is from the cell's curvature along Q about that minimum, and its Huang–Rhys factor counts the phonons in its relaxation. A barrier on the curves is the least classical energy at which the two states meet, with the carrier at its band's edge. Tunnelling or a crossing off the line can make a real activation energy far lower, and a repulsive centre's field adds to it. Marcus's is (released − λ)²/4λ, for the mean relaxation energy λ, where the two are within twofold. A capture is inverted if it releases more than the final charge's relaxation energy. Light's energies are vertical ones, between the level and that band's edge. They're given where they lie in the gap and both charges keep the carrier on the defect, and don't show that it glows. A width is at half height, for a Gaussian. It takes one vibration along the line for all those in the cell, and so is narrower than they would give wherever soft and stiff ones both take part. A cross-section is for direct capture by many phonons alone, into one final structure, and is the coefficient over √(3kT/m), with the density-of-states mass. It leaves out capture through excited or hydrogen-like states, other vibrations, Auger capture and light, so a real one can be far larger. The carrier is taken to be in its band, though many oxides trap holes by themselves. A host's atom between the sites, with an empty site beside it, has sometimes just swung aside by about 1 Å, with its bonds whole. A small v is a vacancy.", "band_gap_eV": {"HSE06": 1.51, "DD-r²SCAN": 1.8, "HISS": 1.85, "r²SCAN": 1.17}, "level_above_valence_band_eV": {"HSE06": 0.48, "DD-r²SCAN": 0.52, "HISS": 0.47, "r²SCAN": 0.3}, "distance_between_the_minima_u½Å": {"HSE06": 3.02, "DD-r²SCAN": 3.0, "HISS": 3.23, "r²SCAN": 2.79}, "longest_move_of_an_atom_Å": {"HSE06": 0.08, "DD-r²SCAN": 0.08, "HISS": 0.08, "r²SCAN": 0.07}, "part_of_each_relaxation_energy_from_ions_beyond_the_cell_eV": 0.04, "states": [{"charge": 2, "net_spin_μB": 1, "structure_in_HSE06": "One Ta lies on a 4-fold site of Cd, with 4 Te at 2.68 Å.", "relaxation_energy_eV": {"HSE06": 0.24, "DD-r²SCAN": 0.25, "HISS": 0.29, "r²SCAN": 0.21}, "phonon_energy_meV": {"HSE06": 13, "DD-r²SCAN": 14, "HISS": 14, "r²SCAN": 13}, "Huang_Rhys_factor": {"HSE06": 17.0, "DD-r²SCAN": 17.0, "HISS": 20.0, "r²SCAN": 15.0}}, {"charge": 1, "net_spin_μB": 2, "structure_in_HSE06": "One Ta lies on a 4-fold site of Cd, with 4 Te at 2.74 Å.", "relaxation_energy_eV": {"HSE06": 0.26, "DD-r²SCAN": 0.26, "HISS": 0.3, "r²SCAN": 0.22}, "phonon_energy_meV": {"HSE06": 14, "DD-r²SCAN": 15, "HISS": 15, "r²SCAN": 14}, "Huang_Rhys_factor": {"HSE06": 17.0, "DD-r²SCAN": 17.0, "HISS": 19.0, "r²SCAN": 15.0}}], "electron_capture": {"reaction": "Ta_Cd(+2) + e⁻ → Ta_Cd(+1)", "centre": "attractive", "energy_released_eV": {"HSE06": 1.03, "DD-r²SCAN": 1.28, "HISS": 1.38, "r²SCAN": 0.88}, "barrier_on_the_curves_eV": {"HSE06": 0.57, "DD-r²SCAN": 0.97, "HISS": 0.98, "r²SCAN": 0.46}, "Marcus's_barrier_eV": {"HSE06": 0.61, "DD-r²SCAN": 1.04, "HISS": 1.01, "r²SCAN": 0.51}, "emitted_light_eV": {"HSE06": 0.77, "DD-r²SCAN": 1.02, "HISS": 1.08, "r²SCAN": 0.66}, "its_width_at_0_K_eV": {"HSE06": 0.15, "DD-r²SCAN": 0.15, "HISS": 0.16, "r²SCAN": 0.14}, "absorbed_light_that_frees_the_carrier_eV": {"HSE06": 1.27, "DD-r²SCAN": 1.53, "HISS": 1.66, "r²SCAN": 1.08}, "doubts_on_the_cross_section": "In HSE06 the capture releases over three times its relaxation energy, where one vibration gives far too little, and other routes usually take over. An attractive centre often captures much faster through its hydrogen-like states.", "direct_multiphonon_cross_section_at_300_K_cm²": {"HSE06": 9.3e-23, "DD-r²SCAN": "under 1e-24", "HISS": "under 1e-24", "r²SCAN": 2.8e-21}, "in_HSE06": {"coupling_eV_per_u½Å": 0.0027, "coupling_taken_at": "Ta_Cd(+1)", "Sommerfeld_factor_at_300_K": 9.5, "coefficient_at_300_K_cm³_per_s": 3.5e-15, "cross_section_cm²": {"150 K": "under 1e-24", "450 K": 1.5e-20}, "its_activation_energy_near_300_K_eV": 0.36}}, "hole_capture": {"reaction": "Ta_Cd(+1) + h⁺ → Ta_Cd(+2)", "centre": "repulsive", "energy_released_eV": {"HSE06": 0.48, "DD-r²SCAN": 0.52, "HISS": 0.47, "r²SCAN": 0.3}, "barrier_on_the_curves_eV": {"HSE06": 0.07, "DD-r²SCAN": 0.08, "HISS": 0.03, "r²SCAN": 0.01}, "Marcus's_barrier_eV": {"HSE06": 0.06, "DD-r²SCAN": 0.07, "HISS": 0.03, "r²SCAN": 0.01}, "emitted_light_eV": {"HSE06": 0.24, "DD-r²SCAN": 0.27, "HISS": 0.19, "r²SCAN": 0.09}, "its_width_at_0_K_eV": {"HSE06": 0.14, "DD-r²SCAN": 0.14}, "absorbed_light_that_frees_the_carrier_eV": {"HSE06": 0.74, "DD-r²SCAN": 0.77, "HISS": 0.77, "r²SCAN": 0.52}, "doubts_on_the_cross_section": "The coupling along the line is very weak, as it is where symmetry forbids it, so other vibrations, or a band just past the edge, may carry the capture.", "direct_multiphonon_cross_section_at_300_K_cm²": {"HSE06": 1.4e-22, "DD-r²SCAN": 8.8e-23, "HISS": 3.5e-22, "r²SCAN": 6.5e-22}, "its_range_among_the_hybrids_in_decades": 0.6, "in_HSE06": {"coupling_eV_per_u½Å": 0.0, "coupling_taken_at": "Ta_Cd(+2)", "Sommerfeld_factor_at_300_K": 0.038, "coefficient_at_300_K_cm³_per_s": 1.8e-15, "cross_section_cm²": {"150 K": 1.3e-23, "450 K": 3.5e-22}, "its_activation_energy_near_300_K_eV": 0.07}}, "agreement_between_methods": {"the_level_lies": {"in the gap's lower half": "HSE06, DD-r²SCAN, HISS and r²SCAN"}, "the_lower_barrier_on_the_curves_is": {"the hole's": "HSE06, DD-r²SCAN, HISS and r²SCAN"}, "the_electron's_capture_is": {"inverted": "HSE06, DD-r²SCAN, HISS and r²SCAN"}, "the_hole's_capture_is": {"inverted": "HSE06, DD-r²SCAN, HISS and r²SCAN"}, "range_of_λ_among_the_hybrids_as_percent_of_its_mean": 16}, "atoms_in_HSE06": {"orbital_that_takes_the_carrier": "By Löwdin's projections at x = 0.5 and one k-point, which can make like atoms differ, it has 66% on Ta1 (mostly d), and 1% on the half of the atoms that is furthest from the defect.", "bonds_and_near_distances_that_change_most_Å_from_+2_to_+1": ["Cd6–Te1 3.041 → 2.914", "Cd4–Te3 3.038 → 2.914", "Cd5–Te2 3.038 → 2.915", "Cd3–Te4 3.036 → 2.914", "Cd2–Te1 2.974 → 2.912", "Cd1–Te4 2.973 → 2.911"], "columns": "atom | place at x = 0, in Å from the defect's middle | move to x = 1, in Å | moments at x = 0 and 1, in μB | Bader charges likewise", "nearest_atoms": ["Ta1 | 0.00 0.00 0.00 | 0.00 0.00 0.00 | 0.81 1.57 | 1.44 1.29", "Te1 | -1.54 1.54 -1.57 | -0.05 0.05 -0.01 | 0.02 0.04 | -0.71 -0.72", "Te2 | -1.54 -1.53 1.57 | -0.04 -0.04 0.01 | 0.02 0.04 | -0.71 -0.72", "Te3 | 1.54 1.54 1.57 | 0.04 0.04 0.01 | 0.02 0.04 | -0.71 -0.72", "Te4 | 1.53 -1.53 -1.58 | 0.04 -0.05 -0.01 | 0.02 0.04 | -0.71 -0.72", "Cd1 | -0.08 -3.32 -3.33 | 0.04 0.03 0.03 | 0.01 0.01 | 0.62 0.62", "Cd2 | 0.07 3.32 -3.32 | -0.04 -0.03 0.03 | 0.01 0.01 | 0.62 0.62", "Cd3 | 3.33 -3.33 0.08 | -0.04 0.04 -0.04 | 0.00 0.01 | 0.63 0.62", "Cd4 | 3.33 3.34 -0.09 | -0.04 -0.04 0.05 | 0.00 0.01 | 0.63 0.62", "Cd5 | -3.34 -3.33 -0.09 | 0.04 0.04 0.04 | 0.00 0.01 | 0.63 0.62", "Cd6 | -3.34 3.34 0.08 | 0.04 -0.04 -0.05 | 0.00 0.01 | 0.63 0.62"]}, "curves_in_HSE06": {"columns": "x | Q in u½Å | the cell's energy in eV above its own minimum, of Ta_Cd(+2) | of Ta_Cd(+1). Brackets mark a point that the curve leaves out, as one charge's electrons are changing their state there or before it, and a dash one that wasn't obtained.", "points": ["-3.80 | -11.46 | 2.602 | –", "-2.77 | -8.35 | 1.396 | (2.567)", "-1.79 | -5.39 | 0.592 | 1.528", "-0.84 | -2.54 | 0.134 | 0.696", "0.00 | 0.00 | 0.000 | 0.215", "0.25 | 0.75 | 0.012 | 0.123", "0.50 | 1.51 | 0.049 | 0.055", "0.75 | 2.26 | 0.112 | 0.014", "1.00 | 3.02 | 0.202 | 0.000", "1.79 | 5.41 | 0.678 | 0.151", "2.56 | 7.73 | (1.382) | 0.623", "3.30 | 9.94 | – | 1.427", "4.02 | 12.12 | – | 2.633"]}, "host_crystal": {"primitive_cell_Å": ["3.2787 -3.2787 0.0000", "-3.2787 0.0000 -3.2787", "3.2787 3.2787 0.0000"], "supercell_matrix": [[-3, -6, -3], [-3, 0, 3], [-3, 0, -3]], "nearest_image_Å": 19.7, "means_over_directions_in_r²SCAN": {"optical_permittivity": 7.52, "static_permittivity": 10.7, "mean_longitudinal_optical_phonon_meV": 20}, "masses_of_one_band_and_valley_in_HSE06": {"electron": {"density_of_states": 0.097, "harmonic_mean": 0.097}, "hole": {"density_of_states": 0.79, "harmonic_mean": 0.22}}}, "run_times": ["HSE06 relaxation and search for lower electronic states in our DFT code, 3 runs (216 atoms): 43 to 127 s each on one H100.", "HSE06 in our DFT code: both charges' relaxations, the points of both curves, and the searches for lower electronic states (216 atoms): 703 s on one H100.", "HSE06 relaxation of the perfect supercell, and band edges in the primitive cell, in our DFT code (216 atoms): 21 s on one H100.", "HSE06 electron–phonon couplings with the band edges in our DFT code (216 atoms): 476 s on one H100.", "DD-r²SCAN in our DFT code: both charges' relaxations, the points of both curves, and the searches for lower electronic states (216 atoms): 1,740 s on one H100.", "DD-r²SCAN relaxation of the perfect supercell, and band edges in the primitive cell, in our DFT code (216 atoms): 25 s on one H100.", "HISS in our DFT code: both charges' relaxations, the points of both curves, and the searches for lower electronic states (216 atoms): 823 s on one H100.", "HISS relaxation of the perfect supercell, and band edges in the primitive cell, in our DFT code (216 atoms): 27 s on one H100.", "r²SCAN in our DFT code: both charges' relaxations, the points of both curves, and the searches for lower electronic states (216 atoms): 10,886 s on 32 vCPUs (Intel Xeon 6975P-C).", "r²SCAN relaxation of the perfect supercell, and band edges in the primitive cell, in our DFT code (216 atoms): 107 s on 32 vCPUs (Intel Xeon)."]}